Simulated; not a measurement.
{"formula": "Cs2NpO4", "space_group": "I4/mmm", "property": "Bader charges", "method": {"name": "r²SCAN+U (U = 1 eV on Np), with Bader's analysis of the density", "program": "our DFT code", "known_error": "In our tests on over 100 crystals, our DFT code's and VASP's mean charges of an element differed by 0.01 e in the median, and by about 0.3 e at most, in perchlorates, where our DFT code's match a calculation with all the electrons."}, "notes": ["Sites are numbered by element in the order of the structure's list, and are given only where an element's atoms differ by 0.05 e or more.", "A Bader charge is not an oxidation state: in a salt it's usually smaller, and in an alloy it also counts how the atoms share the space.", "Our own script averages the atoms' charges, and gives any maximum of the density on a bond between two like atoms of a non-metal or metalloid to those atoms.", "The values leave out spin–orbit coupling.", "The remaining notes are on the crystal's structure and ground state.", "The ground state's moments on neptunium are the spins alone, without the orbital moments that spin–orbit coupling brings. The real moments on neptunium, and their order, may be quite different, or they may vanish.", "With spin–orbit coupling a gap in r²SCAN+U is usually too narrow, so it needn't be nearer the real one than the gap without.", "r²SCAN+U can choose the wrong magnetic order, or give one to a crystal that really has none."], "values": {"mean_charges_e": {"Cs": 0.85, "Np": 2.81, "O": -1.13}, "charges_of_unlike_sites_e": {"O1": -1.18, "O2": -1.08}, "mean_basin_volumes_Å3": {"Cs": 34.2, "Np": 14.0, "O": 15.2}}, "structure": {"cell": {"a": 4.383, "c": 14.913}, "sites": [["Cs", "4e", 0, 0, 0.3457], ["Np", "2a", 0, 0, 0], ["O", "4c", 0, 0.5, 0], ["O", "4e", 0, 0, 0.1271]], "relaxed_in": "r²SCAN+U (U = 1 eV on Np)", "starting_structure": "a calculated one from the Materials Project"}, "ground_state": {"method": "r²SCAN+U", "program": "our DFT code", "energy_above_hull_meV_per_atom": 0, "magnetic_order": "antiferromagnetic"}, "run_times": {"this_property": ["Our DFT code, r²SCAN+U single point with Bader charges (14 atoms, 144 k-points, spin-polarised): 17 s on 16 vCPUs (Intel Xeon)."]}}